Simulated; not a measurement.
{"formula": "Ag2Au3Ga", "space_group": "C2/c", "property": "plasma frequency and Fermi velocity", "method": {"name": "r²SCAN", "program": "The DFT code and BoltzTraP2 26.3.1", "known_error": "In our tests on 28 metals, its plasma frequencies missed the measured ones by 13% in the median and were mostly too high, most of all in the magnets Fe and FeSn, at 1.7 and 2.6 times the measured."}, "notes": ["BoltzTraP2 interpolated the bands from 5969 irreducible k-points. The sums over the Fermi surface are at 300 K, without spin–orbit coupling. The plasma frequency is Drude's, unscreened. All electrons are taken to have one mean free path λ, which isn't calculated. Correlations that make electrons heavier are left out."], "values": {"plasma_frequency_eV": 6.68, "rms_fermi_velocity_1e5_m_per_s": 10.5, "resistivity_times_mean_free_path_1e-16_ohm_m2": 12.2, "lowest_plasma_frequency_eV": 6.53, "highest_plasma_frequency_eV": 6.92, "resistivity_times_mean_free_path_along_best_axis_1e-16_ohm_m2": 11.6, "resistivity_times_mean_free_path_along_worst_axis_1e-16_ohm_m2": 12.7}, "structure": {"cell": {"a": 7.269, "b": 8.043, "c": 7.283, "beta": 102.15}, "sites": [["Ag", "8f", 0.1284, 0.2383, 0.1296], ["Au", "4e", 0, 0.9107, 0.25], ["Au", "8f", 0.2252, 0.421, 0.4926], ["Ga", "4e", 0, 0.5931, 0.25]], "relaxed_in": "r²SCAN", "starting_structure": "a calculated one from the Alexandria database"}, "ground_state": {"method": "r²SCAN", "program": "dft", "energy_above_hull_meV_per_atom": 22, "magnetic_order": "none"}, "notes_on_the_results": {"notes": ["The plasma frequency is 6.92 eV at 5° from a, 6.59 along b and 6.53 at 5° from the normal to the ab plane, with a root mean square of 6.68. On their own k-mesh, these sums have 0.27 states per eV and atom at the Fermi level.", "The resistivity times λ is 11.6 × 10⁻¹⁶ Ω m² at 9° from a, 12.4 along b and 12.7 at 9° from the normal to the ab plane, with a harmonic mean of 12.2."]}, "run_times": {"this_property": ["r²SCAN single point with band energies, 18 runs (12 atoms, 240 k-points): from 50 s to 3.5 min (both of those: bands at 663 k-points) on 4 vCPUs, summing to 38 min.", "r²SCAN single point with band energies, 2 runs (12 atoms, 240 k-points): 3 s (bands at 320 k-points) and 4 s (bands at 688 k-points) on one H100 GPU.", "BoltzTraP2, band interpolation and Boltzmann transport, 4 runs (12 atoms, 6 bands): from 13 s (107 irreducible k-points) to 33 s (2,062 irreducible k-points) on 4 vCPUs (AMD EPYC), summing to 82 s.", "BoltzTraP2, band interpolation and Boltzmann transport (12 atoms, 6 bands, 5,969 irreducible k-points): 3.3 min on 32 vCPUs (Intel Xeon).", "Together these used 4.4 vCPU-hours and 7 s of an H100."]}}